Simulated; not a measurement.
{"formula": "MgPd6Zn", "space_group": "P4/mmm", "property": "electric field gradients and quadrupole couplings", "method": {"name": "r²SCAN", "program": "our DFT code", "known_error": "In our tests on 74 crystals, 83 quadrupole couplings of various elements lay typically 10% from the measured ones, and within 25% four times in five, though small ones can be far off."}, "notes": ["The gradients are for atoms at rest. Vzz is the tensor's principal value of largest size. A coupling is the size of eQVzz/h, for the isotope's tabulated quadrupole moment Q (Stone, IAEA, INDC(NDS)-0833, 2021). A site's number counts its element's sites in the structure's order."], "caution": "Some of these results are doubtful; see the notes after them.", "structure": {"cell": {"a": 5.496, "c": 3.932}, "sites": [["Mg", "1a", 0, 0, 0], ["Pd", "2f", 0, 0.5, 0], ["Pd", "4k", 0.2536, 0.2536, 0.5], ["Zn", "1c", 0.5, 0.5, 0]], "relaxed_in": "r²SCAN", "starting_structure": "a calculated one from the Alexandria database"}, "values": {"sites": {"Mg": {"Vzz_1e21_V_per_m2": -0.07, "asymmetry": 0.0, "isotope": "25Mg", "quadrupole_coupling_size_MHz": 0.355, "highest_NQR_line_MHz": 0.107}, "Pd1": {"Vzz_1e21_V_per_m2": 3.5, "asymmetry": 0.84, "isotope": "105Pd", "quadrupole_coupling_size_MHz": 55.9, "highest_NQR_line_MHz": 15.2}, "Pd2": {"Vzz_1e21_V_per_m2": -2.25, "asymmetry": 0.48, "isotope": "105Pd", "quadrupole_coupling_size_MHz": 35.9, "highest_NQR_line_MHz": 10.4}, "Zn": {"Vzz_1e21_V_per_m2": 0.17, "asymmetry": 0.0, "Vzz_axis": "along c", "isotope": "67Zn", "quadrupole_coupling_size_MHz": 0.491, "highest_NQR_line_MHz": 0.147}}}, "ground_state": {"method": "r²SCAN", "program": "our DFT code", "energy_above_hull_meV_per_atom": 35, "magnetic_order": "none"}, "notes_on_the_results": {"notes": ["The gradient at Pd1 and Pd2 is what is left of large parts that cancel. In our repeats of gradients over 0.3 × 10²¹ V/m² that passed our other checks, our DFT code's and VASP's sizes differed by over a quarter at 3 of 36 sites of Pd and 12 of 55 of Pt.", "At Mg, Pd1 and Pd2, a coarser mesh of k-points may change the gradient by up to a quarter, or by 0.04 × 10²¹ V/m² where it is small.", "Where the asymmetry is near 1, Vzz's sign and axis say little."]}, "run_times": {"this_property": ["Our DFT code, r²SCAN single point with electric field gradients (8 atoms, 3,328 k-points): 20 s on 16 vCPUs (AMD EPYC).", "Our DFT code, r²SCAN single point with electric field gradients (8 atoms, 1,568 k-points): 33 s on 4 vCPUs (AMD EPYC).", "Together these used 7.5 vCPU-minutes."]}}